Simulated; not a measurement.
{"formula": "NbV5C3", "space_group": "C2/m", "property": "Bader charges", "method": {"name": "r²SCAN, with Bader's analysis of the density", "program": "our DFT code", "known_error": "In our tests on over 100 crystals, our DFT code's and VASP's mean charges of an element differed by 0.01 e in the median, and by about 0.3 e at most, in perchlorates, where our DFT code's match a calculation with all the electrons."}, "notes": ["Sites are numbered by element in the order of the structure's list, and are given only where an element's atoms differ by 0.05 e or more.", "A Bader charge is not an oxidation state: in a salt it's usually smaller, and in an alloy it also counts how the atoms share the space.", "Our own script averages the atoms' charges, and gives any maximum of the density on a bond between two like atoms of a non-metal or metalloid to those atoms.", "Electrons between the atoms, as in an electride, count as an atom's unless the density has a maximum there."], "values": {"mean_charges_e": {"Nb": 1.06, "V": 1.01, "C": -2.04}, "charges_of_unlike_sites_e": {"V1": 1.05, "V2": 0.99, "V3": 1.02, "V4": 1.01}, "mean_basin_volumes_Å3": {"Nb": 14.6, "V": 11.0, "C": 11.6}}, "structure": {"cell": {"a": 9.206, "b": 6.662, "c": 7.55, "beta": 115.48}, "sites": [["Nb", "4i", 0.1049, 0, 0.3065], ["V", "4g", 0, 0.2999, 0], ["V", "4i", 0.2366, 0, 0.0288], ["V", "4i", 0.4298, 0, 0.6349], ["V", "8j", 0.1637, 0.2017, 0.6767], ["C", "2a", 0, 0, 0], ["C", "2c", 0, 0, 0.5], ["C", "4i", 0.3336, 0, 0.834], ["C", "4i", 0.345, 0, 0.3326]], "relaxed_in": "r²SCAN", "starting_structure": "a calculated one from the Alexandria database"}, "ground_state": {"method": "r²SCAN", "program": "our DFT code", "energy_above_hull_meV_per_atom": 106, "magnetic_order": "none"}, "run_times": {"this_property": ["Our DFT code, r²SCAN single point with Bader charges (18 atoms, 432 k-points): 27 s on 16 vCPUs (AMD EPYC)."]}}